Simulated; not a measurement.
{"series": "Sharp joins of Co and Cu", "what_changes": "their faces or their orientation, and with those the strains of the match", "about": "These values are gathered from the members' own records, and the series may have further members that aren't given here. A pair of members is compared in the methods that have both. The methods disagree on it if two put it in opposite orders, each by more than any stated margin, and it's otherwise too close to tell if one is within that margin. Signs are counted likewise. A percentage is null where the mean size is within the margin. Agreement between methods doesn't show that they're right.", "quantities": [{"quantity": "the specific resistance at 300 K, in fΩ m²", "methods_and_checks": ["Landauer transmission at zero bias between perfect leads, by plane-wave DFT, with every method on one structure. The value is 1/G − (1/G₁ + 1/G₂)/2, where G₁ and G₂ are the ballistic conductances of the two leads alone. In a magnet each spin's resistance is found alone, and the two are combined in parallel. This method missed its lab check. On sharp joins of 27 pairs of elemental metals, the main method differed from the resistances measured in cold, mostly sputtered multilayers by a factor of 1.8 on average, with 16 too high, and several off by over threefold. A magnet counted by a quarter of the sum of its two spins' resistances. Without the 4 pairs that mix most in those samples the mean factor was 1.6. Where two pairs' measurements differ by over 75%, it ordered them rightly 83% of the time. Through a layer of h-BN it was many orders of magnitude under the one measurement, whose transferred sheet may not have been in clean contact. We found no usable measurement for a conducting liner, a residue or a compound's join."], "members": [{"member": "Cu(111) | Co(0001)"}, {"member": "Cu(111) | Co(0001), in a second orientation"}]}, {"quantity": "the work of adhesion (the least, where several interfaces were parted), in J/m²", "methods_and_checks": ["Plane-wave DFT, at 0 K, with the other methods as single points. Works of adhesion missed our lab check, on 12 similar pairs, nearly all with Cu. Clean cells at 0 K differed from the measurements, most of which were made hot, by 99% of their size on average (10 too high)."], "members": [{"member": "Cu(111) | Co(0001)"}, {"member": "Cu(111) | Co(0001), in a second orientation"}]}]}